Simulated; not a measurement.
{"material": "amorphous SiO₂/largely crystalline HfO₂ with an oxide layer of 50% Li and 50% Sc", "family": "dipole layers between amorphous silica and largely crystalline hafnia", "design": {"dopant": "Sc", "codopant": "Li", "share": 50}, "added_cations_1e14_per_cm2": {"Li": 3.63, "Sc": 3.63}, "method": "Learned potentials made this structure. NEP89 quenched the two films, and PET-MAD relaxed them, and then, with every mass set to 25 u, melted the middle of the stack at 5000 K, held it at 3200 K for 4.5 ps, cooled it to 1400 K in 9 ps and then to 100 K, and relaxed it. r²SCAN at 500 eV (PAW, Γ point, dipole correction) then relaxed it for up to 12 steps, towards 0.12 eV/Å. Atoms tagged 0 stayed where the potentials put them, and those tagged 2 moved as one body. The undoped stacks' and crystalline oxides' values were calculated beforehand in the DFT code, with the same PAW files. A threshold shift is the vacuum step of a blank, which is the same stack with a layer of HfO₂, less this stack's.", "check_against_measurements": "This method missed its check: for six elements, differences between mean shifts were 0.32 V off, where 0.25 was allowed and predicting no change gives 0.44. That supports a large change's direction, and not its size. The other quantities are unchecked. No measured shift was compared for Li. Measured with Sc alone, in other stacks: −0.05 V for a whole film of its oxide, with fixed charge taken out (Adachi et al., ECS Transactions 11(4), 157, 2007).", "limits": "There is no silicon channel, gate metal or fixed charge, and the layer was put at the interface by hand. The potentials have no explicit long-range electrostatics. PET-MAD's energies favour large dipoles more than r²SCAN's do, so it probably exaggerates differences between layers. The slab's free faces can set its gap. The melt's height is fixed by an assumed volume for each oxide, which the added thickness mostly repeats.", "note": "This is one small glass. Its step scatters from glass to glass by 0.6 to 1.2 V, depending on the layer, so only the mean of many is a prediction. A state's shares are as the DFT code divides it among the atoms, and another division would give other shares.", "zero_of_the_shifts": "The blank only adds HfO₂ to HfO₂, which should shift nothing, yet its vacuum step lies 0.26 ± 0.05 V from that of the stack with no layer, for an unknown cause. So the zero of these shifts is unsure by about that much, and those from the blank were mostly more negative than the measured ones.", "threshold_shift_of_all_cells_V": {"mean": -0.654, "standard_error": 0.082, "cells": 128, "mean_from_the_stack_with_no_layer": -0.389}, "r2SCAN": {"vacuum_step_hafnia_less_silica_eV": -0.408, "slab_gap_eV": 3.398, "highest_filled_state_shares": {"O": 0.93, "Si": 0.05, "Hf": 0.0, "Li": 0.02, "Sc": 0.01}, "lowest_empty_state_shares": {"O": 0.26, "Si": 0.02, "Hf": 0.04, "Li": 0.01, "Sc": 0.67}, "threshold_shift_V": -0.882, "largest_force_left_eV_per_angstrom": 0.23, "dopants": {"Li": {"effective_coordination_number": 2.8, "oxygen_bond_angstrom": 1.899, "share_of_its_oxygens_on_Si": 0.75, "share_of_its_oxygens_on_Hf": 0.33}, "Sc": {"effective_coordination_number": 4.43, "oxygen_bond_angstrom": 2.067, "share_of_its_oxygens_on_Si": 0.71, "share_of_its_oxygens_on_Hf": 0.41}}, "Si_O_Si_bridges": 40, "oxygens_on_one_Si": 16, "O_O_bonds": 0}, "structure_from_the_learned_potentials": {"cell_angstrom": [10.5, 10.5, 28.0], "elements": "O Si O Si O O O Si Si Si Si O O O O O O O Si O O O O O O O O Si Si O O O Si Si Si Si O O O O O Si O Si Si O O Si O O O Si Si Si O O Si O O O O O O O O O O Si Si O O Si O O O Hf Hf O O O O Hf Hf O O Hf O O O Hf Hf O Hf O O O O O O Hf Hf Hf O Hf Hf O O O O O O O O O Hf Hf Hf O O O O Hf Hf O O O Hf O O Hf O Hf Hf O Hf O O O O Hf O O O O O O Li Sc Li O Sc O Li Li Sc Sc O O O O", "tags": "0001110010001000011100110010001011000011000011100001111111001111101111101221112211222212211111211122221112111111111222212222221111212121221222221111111111111111", "positions_angstrom": [[5.39, 8.342, 5.821], [2.246, 3.444, 5.904], [2.34, 6.485, 7.889], [3.526, 8.983, 10.933], [8.95, 5.31, 10.55], [6.267, 8.011, 12.658], [1.194, 2.421, 5.187], [0.856, 8.887, 6.403], [7.849, 4.283, 10.045], [4.861, 2.137, 6.519], [2.404, 6.354, 6.26], [0.125, 1.775, 7.512], [9.648, 8.968, 10.446], [1.341, 10.381, 5.966], [5.27, 7.155, 8.136], [6.27, 3.005, 6.531], [5.158, 4.375, 8.379], [4.144, 3.565, 10.628], [1.78, 1.145, 11.194], [6.642, 4.061, 15.412], [3.773, 2.955, 5.612], [7.704, 4.504, 8.415], [8.78, 9.871, 12.883], [3.55, 2.209, 17.106], [3.962, 6.274, 5.891], [1.108, 8.76, 8.001], [2.471, 8.134, 10.049], [6.443, 4.4, 7.384], [5.823, 9.786, 6.434], [7.312, 9.922, 5.846], [7.693, 0.159, 10.304], [1.628, 7.661, 5.665], [1.388, 5.618, 15.391], [7.189, 1.624, 10.764], [0.986, 2.712, 8.492], [5.941, 8.342, 8.992], [6.418, 5.698, 6.392], [5.719, 9.681, 8.063], [3.013, 0.034, 11.066], [0.404, 8.665, 13.048], [4.353, 1.982, 8.07], [0.433, 1.247, 6.009], [5.031, 0.62, 5.961], [8.786, 10.09, 6.398], [10.078, 9.551, 11.97], [5.002, 8.755, 10.257], [3.608, 8.308, 12.424], [1.553, 7.498, 8.902], [9.752, 8.802, 6.135], [9.444, 0.815, 5.546], [1.853, 4.984, 5.569], [5.07, 4.466, 11.704], [0.037, 5.133, 10.256], [4.912, 7.268, 12.803], [0.391, 0.353, 11.452], [1.836, 2.224, 12.379], [9.107, 1.728, 15.252], [6.054, 2.072, 9.72], [0.121, 3.906, 9.139], [8.699, 10.322, 8.014], [7.523, 8.207, 9.235], [6.55, 4.477, 10.952], [6.798, 1.602, 12.284], [0.462, 6.542, 9.589], [1.635, 1.828, 9.679], [2.088, 3.343, 7.503], [0.725, 4.696, 11.613], [8.47, 9.505, 9.498], [4.82, 3.011, 9.255], [8.372, 2.704, 10.267], [9.125, 2.829, 14.027], [5.295, 6.881, 6.534], [6.282, 9.282, 17.132], [7.922, 0.536, 22.809], [7.593, 9.286, 20.996], [4.892, 5.879, 18.706], [7.421, 0.485, 17.378], [0.989, 7.457, 19.012], [10.362, 0.541, 22.758], [5.065, 9.292, 20.799], [3.707, 0.519, 19.004], [2.372, 3.908, 17.492], [1.231, 4.036, 21.284], [2.671, 4.035, 22.811], [5.112, 7.541, 22.758], [9.067, 5.786, 22.384], [8.951, 2.445, 16.77], [7.921, 4.036, 22.813], [2.344, 2.286, 20.997], [10.122, 2.324, 18.647], [7.65, 7.591, 17.078], [3.543, 5.793, 17.132], [7.401, 4.106, 17.352], [1.848, 7.173, 15.354], [2.672, 0.535, 22.81], [8.983, 7.548, 18.676], [1.008, 9.341, 17.197], [0.972, 0.531, 19.156], [7.594, 2.287, 20.997], [3.816, 5.785, 22.386], [3.817, 9.284, 22.384], [6.481, 4.037, 21.286], [8.709, 5.679, 17.007], [10.059, 5.743, 18.616], [10.076, 9.325, 18.615], [2.344, 9.286, 20.996], [1.002, 4.067, 19.12], [8.802, 9.436, 16.97], [3.76, 4.008, 18.938], [8.953, 3.985, 18.842], [3.482, 9.339, 17.099], [6.251, 4.16, 19.089], [6.357, 2.261, 17.374], [4.588, 5.998, 11.763], [4.874, 2.257, 18.715], [1.23, 0.536, 21.285], [9.067, 2.287, 22.386], [10.362, 4.041, 22.755], [10.316, 2.293, 20.8], [8.396, 7.632, 15.237], [7.922, 7.536, 22.81], [1.231, 7.536, 21.282], [9.067, 9.286, 22.385], [2.671, 7.535, 22.809], [10.315, 9.295, 20.799], [10.315, 5.795, 20.799], [4.912, 9.244, 18.671], [3.696, 7.576, 18.919], [8.939, 0.638, 18.781], [2.32, 7.668, 17.389], [2.344, 5.785, 20.996], [2.299, 0.534, 17.583], [6.481, 7.536, 21.285], [6.228, 0.46, 19.13], [6.48, 0.536, 21.284], [4.606, 6.673, 14.291], [7.594, 5.785, 20.998], [10.362, 7.541, 22.755], [6.225, 7.543, 19.13], [3.816, 2.285, 22.386], [5.066, 2.292, 20.802], [5.111, 4.04, 22.757], [5.112, 0.538, 22.757], [5.065, 5.795, 20.801], [1.082, 2.26, 17.248], [5.243, 3.868, 13.199], [8.993, 5.862, 15.003], [6.883, 2.728, 13.939], [8.816, 1.835, 8.481], [0.924, 5.534, 17.019], [4.79, 5.135, 15.328], [10.2, 0.581, 15.15], [2.048, 8.005, 13.601], [6.985, 9.631, 12.615], [0.554, 3.544, 13.157], [9.536, 9.196, 14.651], [0.215, 5.17, 14.406], [6.133, 5.913, 17.051], [7.554, 1.095, 15.219], [2.543, 4.432, 15.328]]}, "structure_after_r2SCAN": {"cell_angstrom": [10.5, 10.5, 28.0], "elements": "O Si O Si O O O Si Si Si Si O O O O O O O Si O O O O O O O O Si Si O O O Si Si Si Si O O O O O Si O Si Si O O Si O O O Si Si Si O O Si O O O O O O O O O O Si Si O O Si O O O Hf Hf O O O O Hf Hf O O Hf O O O Hf Hf O Hf O O O O O O Hf Hf Hf O Hf Hf O O O O O O O O O Hf Hf Hf O O O O Hf Hf O O O Hf O O Hf O Hf Hf O Hf O O O O Hf O O O O O O Li Sc Li O Sc O Li Li Sc Sc O O O O", "tags": "0001110010001000011100110010001011000011000011100001111111001111101111101221112211222212211111211122221112111111111222212222221111212121221222221111111111111111", "positions_angstrom": [[5.39, 8.342, 5.821], [2.246, 3.444, 5.904], [2.34, 6.485, 7.889], [3.544, 8.987, 10.883], [9.041, 5.221, 10.614], [6.472, 7.985, 12.239], [1.194, 2.421, 5.187], [0.856, 8.887, 6.403], [7.949, 4.231, 10.024], [4.861, 2.137, 6.519], [2.404, 6.354, 6.26], [0.125, 1.775, 7.512], [9.727, 8.955, 10.291], [1.341, 10.381, 5.966], [5.27, 7.155, 8.136], [6.27, 3.005, 6.531], [5.158, 4.375, 8.379], [4.252, 3.499, 10.653], [1.849, 1.145, 11.115], [7.327, 4.241, 14.941], [3.773, 2.955, 5.612], [7.704, 4.504, 8.415], [8.93, 9.832, 12.737], [3.89, 2.189, 16.602], [3.962, 6.274, 5.891], [1.108, 8.76, 8.001], [2.46, 8.105, 10.07], [6.443, 4.4, 7.384], [5.823, 9.786, 6.434], [7.312, 9.922, 5.846], [7.677, 0.077, 10.29], [1.628, 7.661, 5.665], [1.389, 5.642, 14.997], [7.236, 1.58, 10.666], [0.986, 2.712, 8.492], [5.941, 8.342, 8.992], [6.418, 5.698, 6.392], [5.719, 9.681, 8.063], [3.061, 0.026, 10.994], [0.578, 8.622, 12.764], [4.353, 1.982, 8.07], [0.433, 1.247, 6.009], [5.031, 0.62, 5.961], [8.786, 10.09, 6.398], [10.196, 9.544, 11.783], [4.987, 8.786, 10.191], [3.771, 8.309, 12.349], [1.553, 7.498, 8.902], [9.752, 8.802, 6.135], [9.444, 0.815, 5.546], [1.853, 4.984, 5.569], [5.179, 4.437, 11.675], [0.127, 5.132, 10.256], [5.125, 7.3, 12.59], [0.435, 0.388, 11.284], [2.01, 2.177, 12.311], [9.51, 1.62, 14.88], [6.139, 2.056, 9.6], [0.121, 3.906, 9.139], [8.699, 10.322, 8.014], [7.529, 8.175, 9.172], [6.658, 4.398, 10.946], [6.813, 1.587, 12.173], [0.429, 6.548, 9.536], [1.724, 1.85, 9.623], [2.088, 3.343, 7.503], [0.997, 4.735, 11.501], [8.473, 9.462, 9.451], [4.867, 2.991, 9.24], [8.443, 2.632, 10.183], [9.499, 2.723, 13.686], [5.295, 6.881, 6.534], [6.615, 9.281, 16.704], [8.314, 0.49, 22.334], [7.986, 9.24, 20.521], [5.196, 5.768, 18.24], [7.785, 0.457, 16.971], [1.368, 7.439, 18.568], [10.754, 0.495, 22.283], [5.457, 9.246, 20.324], [4.066, 0.48, 18.483], [2.675, 3.852, 16.981], [1.623, 3.99, 20.809], [3.063, 3.989, 22.336], [5.504, 7.494, 22.283], [9.459, 5.74, 21.909], [9.307, 2.383, 16.38], [8.314, 3.99, 22.338], [2.736, 2.24, 20.522], [10.511, 2.269, 18.204], [7.95, 7.56, 16.773], [3.89, 5.595, 16.546], [7.839, 4.054, 16.97], [2.057, 7.115, 14.917], [3.064, 0.489, 22.336], [9.347, 7.547, 18.333], [1.347, 9.267, 16.719], [1.364, 0.481, 18.67], [7.986, 2.241, 20.522], [4.208, 5.739, 21.91], [4.209, 9.238, 21.909], [6.873, 3.991, 20.811], [9.028, 5.7, 16.694], [10.395, 5.737, 18.231], [10.455, 9.286, 18.185], [2.736, 9.24, 20.521], [1.382, 3.998, 18.642], [9.133, 9.366, 16.577], [4.088, 3.953, 18.455], [9.331, 3.927, 18.434], [3.82, 9.278, 16.61], [6.608, 4.072, 18.642], [6.673, 2.257, 16.813], [4.691, 5.969, 11.667], [5.224, 2.226, 18.222], [1.622, 0.49, 20.81], [9.46, 2.24, 21.911], [10.754, 3.995, 22.28], [10.708, 2.247, 20.325], [8.521, 7.589, 14.886], [8.314, 7.49, 22.335], [1.623, 7.49, 20.808], [9.459, 9.24, 21.91], [3.063, 7.488, 22.334], [10.707, 9.249, 20.324], [10.707, 5.749, 20.324], [5.238, 9.199, 18.19], [4.056, 7.473, 18.36], [9.309, 0.591, 18.358], [2.63, 7.621, 16.892], [2.736, 5.738, 20.521], [2.651, 0.486, 17.062], [6.873, 7.49, 20.81], [6.58, 0.469, 18.66], [6.872, 0.489, 20.809], [5.003, 6.801, 14.124], [7.986, 5.739, 20.523], [10.754, 7.495, 22.28], [6.578, 7.497, 18.647], [4.208, 2.239, 21.911], [5.458, 2.246, 20.327], [5.504, 3.994, 22.282], [5.504, 0.492, 22.282], [5.457, 5.749, 20.326], [1.415, 2.194, 16.756], [5.403, 3.9, 13.192], [8.862, 5.763, 14.542], [7.23, 2.667, 13.773], [8.844, 1.813, 8.422], [1.227, 5.576, 16.659], [5.354, 5.186, 14.979], [10.584, 0.47, 14.844], [2.17, 7.926, 13.261], [7.138, 9.614, 12.501], [0.91, 3.612, 13.115], [9.774, 9.078, 14.424], [0.121, 5.343, 14.104], [6.48, 5.819, 16.661], [7.947, 1.001, 14.855], [2.314, 4.292, 14.763]]}, "run_times": ["melt and quench of 2 cells with the learned potential PET-MAD, 64 runs (160 atoms): 2,253 to 5,041 s each on 4 vCPUs (AMD EPYC, Intel Xeon).", "r²SCAN relaxation, 128 runs (160 atoms): 98 to 742 s each on 16 vCPUs (AMD EPYC, Intel Xeon).", "HSE06 single point, 4 runs (160 atoms): 437 to 565 s each on 16 vCPUs (AMD EPYC)."]}